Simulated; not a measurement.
{"formula": "La3Mg5", "space_group": "Cmmm", "property": "optical response and colour of a metal", "method": {"name": "r²SCAN", "program": "dft", "known_error": "In our tests on 21 metals, its reflectance near 633 nm missed the measured one by 4 percentage points in the median, but by 19 to 28 in copper, TiN and AuAl₂, and in an earlier test by 38 in VN."}, "notes": ["The spectrum is that of independent particles, without local fields or spin–orbit coupling. The free electrons' damping isn't calculated, but taken as 0.1 eV. The transitions between bands are smeared by 0.1 eV, and their lifetimes, which would smooth peaks and dips, are left out.", "A reflectance is a flat surface's at normal incidence, and the colour is that of its mirror reflection in daylight. They and ε are means over polarisations. The film is free-standing and has that mean ε, and the sunlight is AM1.5G. The sphere is far smaller than the wavelength, and a value for a range is a mean over photon energy. The dip is the lowest clear local minimum from 390 to 750 nm, and its place is only rough.", "r²SCAN misplaces the f levels of La, so the transitions from or to them are unreliable.", "The lowest plasmon is taken as the first energy at which ε₁ rises through zero with an ε₂ under 2, or under 5 if that zero is sharp. The strongest peak of energy loss can lie far higher. Over 8 eV ε₁ often grazes zero, so the plasmon can be many eV wide, and another zero could have counted. Its energy hasn't been tested against measurement."], "structure": {"cell": {"a": 7.998, "b": 11.059, "c": 5.371}, "sites": [["La", "2a", 0, 0, 0], ["La", "4j", 0, 0.2646, 0.5], ["Mg", "2b", 0.5, 0, 0], ["Mg", "4e", 0.25, 0.25, 0], ["Mg", "4h", 0.2585, 0, 0.5]], "relaxed_in": "r²SCAN", "starting_structure": "a calculated one from the Alexandria database"}, "values": {"unscreened_plasma_energy_of_free_electrons_eV": 2.49, "least_unscreened_plasma_energy_over_polarisations_eV": 2.05, "polarisation_of_plasmon_and_onset": "along a", "lowest_plasmon_eV": 10.61, "interband_onset_eV": null, "reflectance_percent": {"450 nm": 53, "550 nm": 58, "633 nm": 60, "650 nm": 60}, "permittivity_at_633_nm": {"ε1": -6.4, "ε2": 18}, "dip_in_reflectance": {"wavelength_nm": 460, "reflectance_percent": 53}, "interband_ε2": {"0.5 eV": 60, "0.75 eV": 53, "1 eV": 41, "1.25 eV": 29, "1.5 eV": 21, "2 eV": 17, "3 eV": 10, "5 eV": 6.2}, "plasmonic_quality_−ε1/ε2_at_633_nm": 0.36, "colour_CIELAB": {"L*": 81, "a*": -1, "b*": 4, "C*": 5}, "sunlight_absorbed_by_an_opaque_piece_percent": 39, "daylight_through_a_10_nm_film_percent": 28, "width_of_hyperbolic_range_eV": 0.0, "absorption_of_a_small_sphere_in_water_um2_per_um3": {"400 to 700 nm": 20, "700 to 1350 nm": 5.5}, "mean_interband_ε2_from_800_to_2500_nm": 40}, "ground_state": {"method": "r²SCAN", "program": "dft", "energy_above_hull_meV_per_atom": 66, "magnetic_order": "none"}, "notes_on_the_results": {"notes": ["The free electrons' plasma energy is 2.49 eV (3.1 along a, 2.1 along b and 2.3 along c). The plasmon is given for light polarised along a, where the crystal conducts best. That polarisation's ε₁ first rises through zero at 0.61 eV, but with an ε₂ of 46 that is too damped to count as a plasmon. The lowest zero that is sharp, or has little loss, is the plasmon at 10.61 eV. By axis, the lowest plasmons are: none under 8 eV (a zero at 0.61 eV is too damped) along a, none under 8 eV (a zero at 0.16 eV is too damped) along b and 4.54 eV (a zero at 0.36 eV is too damped) along c.", "Up to 8 eV, the mean ε₂ of the transitions between bands has a local peak of 6.7 at 5.2 eV. For light polarised along a, the ε₂ of the transitions between bands is already over 1 at 0.3 eV, the lowest energy that is looked at, so no onset is given. A clear window, in which it stays under 1 just above the plasmon, is looked for only where the plasmon lies under 5 eV.", "At 633 nm, depending on the polarisation, it reflects 62% along a, 61% along b and 57% along c, a contrast of 5 points.", "Between 0.5 and 5 eV, a small sphere of it in water absorbs with its most prominent peak at 4.35 eV, where its cross-section for each volume is 110 μm² per μm³ and ε is −2.5 + 3.7i for the polarisation that absorbs most. The sphere's plasmon needs ε₁ near −3.5 and a small ε₂.", "From 4.55 eV to 4.87 eV, ε₁ is negative for one polarisation and positive for another, and that is the widest of several such stretches. But to count as hyperbolic it has to be larger in size than ε₂ in both, and no such range is 0.05 eV wide. Within that stretch it comes nearest at 4.71 eV, where ε is 0.38 + 4.4i along a, −0.84 + 5.2i along b and 0.89 + 5.5i along c."]}, "run_times": {"this_property": ["r²SCAN single point with independent-particle optics (8 atoms, 240 k-points, 60-point k-mesh for the optics, 144 bands, k·p interpolation between the k-points): 1.7 min on 4 vCPUs (AMD EPYC)."]}}